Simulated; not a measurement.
{"formula": "GaN", "space_group": "P6_3mc", "property": "a dopant's or impurity's charge states, levels and formation energy", "of": {"defect": "In on Ga's site"}, "series": ["Guests on Ga's site in GaN (P6_3mc)", "In on Ga's site in different crystals"], "results": {"r²SCAN": {"method": {"name": "r²SCAN supercell at one k-point, searched from several starting structures in PBEsol, corrected for its size, and set against HSE06's band edges, with the energies of the states that are stable or nearly so from a larger supercell of 140 atoms", "program": "VASP 6.6.1 for the supercells and the alignment of the band edges, and our DFT code for the host's permittivities, gap in HSE06 and competing phases, with our own scripts for the search, the relaxations and the size correction", "known_error": "As it's run here, against 16 measured levels of s and p elements on a site (12 in Si or Ge), this method was 0.09 eV off on average, or 7% of the gap (34% at worst), where guessing mid-gap is 31% off. That passed our mark. It gave no value for 2 more. The tests of the method as it's run here weren't blind: the calculation, and our rules for which values count, were refined after results on those cases had been seen, though nothing was fitted to them. Formation energies were checked only for 8 interstitial 3d metals in Si, and were 0.43 eV (16%) from measured ones on average, and mostly too low.", "formation_energies": "They are VASP's, all lowered by 0.06 eV, which is our DFT code's difference from it on single points at a charge of 0, each with its own elements. That is because VASP's PAW files here are lighter."}, "values": {"host_band_gap_in_HSE06_eV": 3.21, "stable_charges": [0], "transition_levels": [], "formation_energy_with_fermi_level_at_valence_band_top_eV": {"0": 1.25}, "formation_energy_with_fermi_level_in_mid_gap_eV": 1.25, "growth_for_these_energies": {"favours_the_defect": "most", "chemical_potentials_from_elements_at_0_K_eV": {"In": 0.0, "Ga": -0.27}, "in_equilibrium_with": ["elemental In", "N₂ gas at 1000 K and 1 bar"]}}, "bader_charges": {"method": "Bader's partition of r²SCAN's density in our DFT code, on VASP's structures and spins, in units of e. They are usually much smaller than formal charges.", "by_the_cell's_charge": {"0": {"guest": 1.59, "atom_that_it_replaces": 1.67, "nearest_neighbours": [{"element": "N", "count": 4, "mean_charge": -1.66, "in_the_perfect_crystal": -1.67}]}}}, "second_code": {"method": "Our DFT code repeated the stable states in r²SCAN as single points on VASP's structures and spins, with its own PAW files and its own energies of the elements. It then searched each for a lower electronic state, with the spin free and the atoms held. The structures, the band edges, any change in a larger supercell and any hydrogen-like estimate are taken from the first calculation, so those aren't checked.", "formation_energy_from_the_elements_in_mid_gap": {"VASP_eV": 1.58, "dft_eV": 1.52, "difference_as_percent": -3.5}, "search_by_charge": {"0": "It found no state more than 0.05 eV lower."}}}, "HSE06": {"method": {"name": "HSE06 supercell at one k-point, with the atoms relaxed from where r²SCAN left them after a search in PBEsol, and corrected for its size, with r²SCAN's changes of energy in a larger supercell of 140 atoms", "program": "Our DFT code, after the semilocal runs in VASP 6.6.1, with our own scripts for the search, the relaxations and the size correction", "known_error": "As it's run here, against 18 measured levels of s and p elements on a site (13 in Si or Ge), this method was 0.08 eV off on average, or 9% of the gap (36% at worst), and mostly too high, where guessing mid-gap is 32% off. That passed our mark. The tests of the method as it's run here weren't blind: the calculation, and our rules for which values count, were refined after results on those cases had been seen, though nothing was fitted to them."}, "values": {"host_band_gap_eV": 3.21, "stable_charges": [0], "transition_levels": []}}, "DD-RSH-CAM": {"method": {"name": "DD-RSH-CAM supercell at one k-point, with the atoms relaxed from where r²SCAN left them after a search in PBEsol, and corrected for its size, with r²SCAN's changes of energy in a larger supercell of 140 atoms", "program": "Our DFT code, after the semilocal runs in VASP 6.6.1, with our own scripts for the search, the relaxations and the size correction", "known_error": "As it's run here, against 16 measured levels of s and p elements on a site (13 in Si or Ge), this method was 0.10 eV off on average, or 10% of the gap (42% at worst), and mostly too high, where guessing mid-gap is 31% off. That passed our mark. It gave no value for 2 more. The tests of the method as it's run here weren't blind: the calculation, and our rules for which values count, were refined after results on those cases had been seen, though nothing was fitted to them."}, "values": {"host_band_gap_eV": 3.63, "stable_charges": [0], "transition_levels": []}}}, "agreement": "The functionals r²SCAN, HSE06 and DD-RSH-CAM agree that this defect stays neutral, with no donor or acceptor level. These results aren't independent: the hybrids start from r²SCAN's structures and spins, or from each other's, and try no other charge, and r²SCAN takes HSE06's band edges.", "formation_energy_from_the_elements_in_mid_gap": {"about": "The guest comes from its element at 0 K, and any atom that it replaces returns to its own, so no compound limits their chemical potentials. The Fermi level is in the middle of HSE06's gap, and each method has its own lowest charge there. The elements have r²SCAN's structures and magnetic orders in each method, but for weak moments and moves worth under 0.05 eV, and any change that r²SCAN found in a larger supercell is added in each. Unless it's noted otherwise, the r²SCAN and rev-vdW-DF2 values are VASP's, shifted by our DFT code's difference from it on single points in r²SCAN. The HSE06 value comes from the same code and supercells as its levels, with no dispersion forces. The rev-vdW-DF2 value comes from single points in VASP on r²SCAN's structures and spins, at each charge within 0.5 eV of the lowest in r²SCAN. HSE06's and rev-vdW-DF2's formation energies haven't been checked against measurements.", "r²SCAN": {"program": "VASP, shifted towards our DFT code", "charge": 0, "energy_eV": 1.52}, "HSE06": {"program": "our DFT code", "charge": 0, "energy_eV": 1.67, "by_charge_with_fermi_level_at_valence_band_top_eV": {"0": 1.67}}, "rev-vdW-DF2": {"program": "VASP, shifted towards our DFT code", "charge": 0, "energy_eV": 1.67}, "agreement": {"on_the_sign": "they agree", "spread_eV": 0.15, "spread_as_percent_of_the_mean_size": 9}}, "explaining_quantities": {"about": "These are for the first supercell, and the charges that came out stable, except those whose energy is only an estimate. Each functional relaxes from the last one's structure, and stops once it's predicted to gain under 8 meV more (16 in r²SCAN, after its first step), so distances may be a few hundredths of an Å off its own minimum, or still the last one's. One k-point can split bonds that should be equal, by as much as 6% for a soft centre in a narrow gap, and so a splitting of that size doesn't show a real distortion. A guest's move off its site may be false too. Orbitals are Kohn–Sham ones at the supercell's one k-point, which misses the band edges, and count from that functional's own valence-band top with no correction for the cell's charge, so they aren't transition levels. The nearest atoms needn't all be bonded.", "host_band_edges_on_r²SCAN's_structure_with_the_mean_potentials_aligned": {"r²SCAN": {"valence_band_top_eV": 0.0, "conduction_band_bottom_eV": 2.33}, "HSE06": {"valence_band_top_eV": -0.56, "conduction_band_bottom_eV": 2.65}}, "host_static_permittivity_in_r²SCAN_principal_values": [9.6, 9.6, 10.6], "r²SCAN": {"moments_and_shares": "within VASP's atomic spheres", "nearest_atoms_of_the_replaced_atom_Å": {"N": [1.95, 1.95, 1.95, 1.95]}, "by_charge": {"0": {"nearest_atoms_Å": {"N": [2.09, 2.09, 2.09, 2.11]}, "guest_off_its_site_Å": 0.01, "largest_move_of_a_host_atom_Å": 0.16, "the_cell's_moment_μB": 0, "highest_filled_orbital": {"eV": -0.12, "percent_on_the_guest": 1}, "lowest_empty_orbital": {"eV": 3.31, "percent_on_the_guest": 2}}}}, "HSE06": {"moments_and_shares": "Hirshfeld's and Voronoi's, in our DFT code", "nearest_atoms_of_the_replaced_atom_Å": {"N": [1.95, 1.95, 1.95, 1.95]}, "by_charge": {"0": {"no_atom_moved_in_this_functional": true, "nearest_atoms_Å": {"N": [2.09, 2.09, 2.09, 2.11]}, "guest_off_its_site_Å": 0.01, "largest_move_of_a_host_atom_Å": 0.16, "the_cell's_moment_μB": 0, "highest_filled_orbital": {"eV": -0.16, "percent_on_the_guest": 1}, "lowest_empty_orbital": {"eV": 4.21, "percent_on_the_guest": 2}}}}, "DD-RSH-CAM": {"moments_and_shares": "Hirshfeld's and Voronoi's, in our DFT code", "nearest_atoms_of_the_replaced_atom_Å": {"N": [1.95, 1.95, 1.95, 1.95]}, "by_charge": {"0": {"no_atom_moved_in_this_functional": true, "nearest_atoms_Å": {"N": [2.09, 2.09, 2.09, 2.11]}, "guest_off_its_site_Å": 0.01, "largest_move_of_a_host_atom_Å": 0.16, "the_cell's_moment_μB": 0, "highest_filled_orbital": {"eV": -0.17, "percent_on_the_guest": 1}, "lowest_empty_orbital": {"eV": 4.73, "percent_on_the_guest": 2}}}}}, "structure": {"host": {"relaxed_in": "r²SCAN", "relaxed_by": "our DFT code", "cell": {"a": 3.184, "c": 5.184}, "sites": [["Ga", "2b", "1/3", "2/3", 0], ["N", "2b", "1/3", "2/3", 0.3768]], "starting_structure": "a calculated one from the Materials Project"}, "defect_in_r²SCAN": {"supercell_vectors_Å": [[9.552, 0.0, 0.0], [4.776, 8.272, 0.0], [0.0, 0.0, 10.369]], "the_16_nearest_atoms_from_the_guest_by_charge_Å": {"0": [["N", 1.7, -1.0, -0.7], ["N", -1.71, -0.99, -0.69], ["N", -0.01, 1.97, -0.7], ["N", -0.01, -0.01, 2.11], ["Ga", 1.59, 2.78, 0.0], ["Ga", 3.2, -0.01, -0.01], ["Ga", -1.61, 2.77, 0.0], ["Ga", 1.6, -2.78, 0.0], ["Ga", -3.21, -0.01, 0.0], ["N", -0.01, -0.01, -3.21], ["Ga", -1.61, -2.78, 0.0], ["Ga", -0.01, 1.85, -2.63], ["Ga", 1.6, -0.94, -2.63], ["Ga", -0.01, 1.85, 2.63], ["Ga", 1.59, -0.94, 2.63], ["Ga", -1.62, -0.94, -2.62]]}}}, "notes": {"on all the methods": ["Charges from +2 to −2 were calculated, in a supercell of 72 atoms whose images lie 9.6 Å apart. There, at one mean-value k-point, away from Γ, VASP relaxed 23 defect structures with PBEsol, and then, with r²SCAN, the best at each charge that the defect held. A relaxation stops, often at its first step in the second functional, once it is predicted to gain under 4 meV more in the first or 8 meV in the second (16 after its first step), and that gain is counted. One that runs out of steps may have up to 50 meV left. The size correction (after Kumagai and Oba) uses a static permittivity of 9.6 to 10.6 by axis. Of the structures in PBEsol, 4 began from random distortions, at a charge of 0. Where PBEsol left other forms near the best there, the lowest few were relaxed in r²SCAN too. That stage found no clearly lower state that is counted.", "At a charge of 0, it has 4 N at 2.10 Å, where Ga had 4 N at 1.95 Å.", "An electron that might trap itself beside it wasn't sought.", "Only the nearest neighbours are listed, so longer bonds may be left out.", "Every value leaves out spin–orbit coupling, which in r²SCAN hardly changes the host's gap.", "The host was relaxed with its symmetry kept. On a coarser k-mesh that both codes took, VASP's gap with the supercell's PAW files differs from our DFT code's in HSE06 by −0.009 eV (−0.3%), and in DD-RSH-CAM by −0.003 eV (−0.1%).", "DD-RSH-CAM's share of exact exchange comes from the electronic permittivity in r²SCAN, and wasn't made self-consistent. Fitted to the screening in the random-phase approximation on r²SCAN's bands, its inverse range is 1.44 Å⁻¹.", "The search can still miss a lower structure. In 91 settled defects of a random sample, twelve further random starting structures at each charge that they held lowered the least energy at some Fermi level by over 0.1 eV in 11, in r²SCAN's first supercell. The median of those falls was 0.4 eV (17% of the gap), and the largest 1.9 eV. Counting unstable charges too, 27 of 424 states fell by over 0.1 eV. This record's values include no such further random structures.", "To scale any error here, 0.1 eV is 3.1% of this crystal's gap in HSE06. The tests and other runs of ours that the methods' notes cite mostly used earlier builds of the programs."], "on r²SCAN": ["Aligned by the mean electrostatic potential, HSE06's valence-band top lies 0.56 eV below r²SCAN's, and its conduction-band bottom 0.32 eV above r²SCAN's, whose gap is 2.33 eV with the supercell's settings. Unless it is said below, a deep level stays put while those edges move, so its depth changes by that edge's shift.", "With r²SCAN, VASP also relaxed the states that are stable or nearly so in a larger supercell, of 140 atoms whose images lie 12.2 Å apart, and corrected them likewise. That changed their energies by −0.06 eV at 0. The results include those changes, while the structures are the first cell's. Any other charge takes the change of the nearest one that was repeated. Counting from the valence-band top, the first cell alone gave no level in the gap.", "The defect is neutral at every Fermi level, with no level in the gap.", "With the Fermi level at the valence-band top, the formation energy is 4.39 eV at a charge of +2. By these runs that charge is never stable, and in a larger cell the defect may not keep it.", "N₂ is taken as no richer than at 1000 K and 1 bar, and all else is at 0 K.", "HSE06 often makes so wide a gap too narrow, by a few tenths of an eV or, in the widest, by over 2 eV, so levels may lie further from one edge or both than is given, and one just inside the true gap may be missed. The edges' error also passes into the formation energies of charged states, and of those with a shallow or localised carrier.", "The chemical potentials rest on energies at 0 K in r²SCAN, by our DFT code, of the elements, the host and any competing phases, each relaxed within its symmetry and searched for lower magnetic states in small cells. Those phases were picked from lists of known and predicted crystals by earlier calculations and learned potentials' estimates, so one may have been missed. Unmeasured cells that seem to be only the host with a little of the guest weren't counted."], "on HSE06": ["Our DFT code then relaxed the perfect cell and two of the defect's structures in HSE06, on the same lattice. The perfect cell's atoms hardly moved. The valence-band top and the gap of 3.21 eV are HSE06's by our DFT code for the crystal's own cell, whose atoms were relaxed likewise, but on a k-mesh and with its symmetry kept. That hardly changed the gap.", "At each structure's end our DFT code searched for a lower electronic state, with the net spin free. The atoms were held in that search, so it can miss a state that is lower only once they have moved. For the states that count it found none more than 0.03 eV lower.", "With r²SCAN, VASP also relaxed the states that are stable or nearly so in a larger supercell, of 140 atoms whose images lie 12.2 Å apart, and corrected them likewise. That changed their energies by −0.06 eV at 0. HSE06 wasn't run in that cell, and its energies at those charges are given the same changes. Any other charge takes the change of the nearest one that was repeated.", "The defect is neutral at every Fermi level, with no level found in the gap. No positive state was found to be stable in the gap. No negative state was found to be stable in the gap.", "Counting from the valence-band top, the study from r²SCAN's energies, in the same gap, has no level in the gap.", "The defect's own relaxation in HSE06 gained 0.02 eV at +2 and 0.00 eV at 0.", "HSE06 often makes so wide a gap too narrow, by a few tenths of an eV or, in the widest, by over 2 eV, so levels may lie further from one edge or both than is given, and one just inside the true gap may be missed."], "on DD-RSH-CAM": ["Our DFT code then relaxed the perfect cell and two of the defect's structures in DD-RSH-CAM, on the same lattice. The perfect cell's atoms hardly moved. The valence-band top and the gap of 3.63 eV are DD-RSH-CAM's by our DFT code for the crystal's own cell, whose atoms were relaxed likewise, but on a k-mesh and with its symmetry kept. That hardly changed the gap. DD-RSH-CAM's share of exact exchange falls from 100% at short range to 18% at long range, which is the inverse of the crystal's electronic permittivity, and is half way between at 0.3 Å.", "At each structure's end our DFT code searched for a lower electronic state, with the net spin free. The atoms were held in that search, so it can miss a state that is lower only once they have moved. For the states that count it found none more than 0.03 eV lower.", "With r²SCAN, VASP also relaxed the states that are stable or nearly so in a larger supercell, of 140 atoms whose images lie 12.2 Å apart, and corrected them likewise. That changed their energies by −0.06 eV at 0. DD-RSH-CAM wasn't run in that cell, and its energies at those charges are given the same changes. Any other charge takes the change of the nearest one that was repeated.", "The defect is neutral at every Fermi level, with no level found in the gap. No positive state was found to be stable in the gap. No negative state was found to be stable in the gap.", "Counting from the valence-band top, the study from r²SCAN's energies, in HSE06's gap of 3.2 eV, has no level in the gap.", "The defect's own relaxation in DD-RSH-CAM gained 0.03 eV at +2 and 0.00 eV at 0."]}, "run_times": ["HSE06 single point, with a search for lower states, in our DFT code (72 atoms): 183 s on 8 vCPUs (AMD EPYC).", "HSE06 relaxation, with a search for lower states, in our DFT code (72 atoms): 93 s on 8 vCPUs (AMD EPYC).", "HSE06 band edges of the host in our DFT code (4 atoms): 6 s on 16 vCPUs (AMD EPYC).", "HSE06 relaxation of the host's own cell in our DFT code (4 atoms): 14 s on 8 vCPUs (Intel Xeon).", "HSE06 band edges of the host in our DFT code (4 atoms): 13 s on 8 vCPUs (AMD EPYC).", "HSE06 relaxation, with a search for lower states, in our DFT code, 2 runs (72 atoms): 14 to 16 s each on one H200.", "DD-RSH-CAM single point, with a search for lower states, in our DFT code (72 atoms): 326 s on 8 vCPUs (AMD EPYC).", "DD-RSH-CAM relaxation, with a search for lower states, in our DFT code (72 atoms): 157 s on 8 vCPUs (AMD EPYC).", "DD-RSH-CAM band edges of the host in our DFT code (4 atoms): 7 s on 16 vCPUs (AMD EPYC).", "DD-RSH-CAM relaxation of the host's own cell in our DFT code (4 atoms): 15 s on 8 vCPUs (AMD EPYC).", "DD-RSH-CAM band edges of the host in our DFT code (4 atoms): 21 s on 8 vCPUs (Intel Xeon).", "DD-RSH-CAM relaxation, with a search for lower states, in our DFT code, 2 runs (72 atoms): 19 to 21 s each on one H200.", "HSE06 single point of a reference in our DFT code, 2 runs (1 to 4 atoms): 24 to 38 s each on 8 vCPUs (AMD EPYC).", "r²SCAN single point, with a search for lower states, in our DFT code, 2 runs (72 atoms): 39 to 71 s each on 8 vCPUs (AMD EPYC, Intel Xeon).", "r²SCAN single point of a reference in our DFT code, 2 runs (1 to 4 atoms): 4 to 5 s each on 8 vCPUs (AMD EPYC)."]}